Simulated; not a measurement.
{"formula": "Sc5Sb4Te", "space_group": "I4/m", "property": "shifts of the vibrations at Γ with pressure", "method": {"name": "harmonic modes at Γ, from force constants by displacements in r²SCAN+rVV10, in cells with 2% less and more volume, with the shape and atoms relaxed", "program": "Our DFT code, with our own scripts for the modes and their slopes", "known_error": "In our only test on a metal, Sb, the slope was nearly twice the measured one, while in 14 insulators without moments, half of 62 measured slopes, all under 10 cm⁻¹ per GPa, were met within 0.4."}, "notes": ["A Grüneisen parameter is −d ln ν/d ln V, and a slope is that times the frequency over the bulk modulus, both at zero pressure and 0 K.", "In our tests, two codes' Grüneisen parameters differed by up to 0.15 for lines above 170 cm⁻¹, and mostly by up to 0.4 for those from 90 to 150, and none under 90 was compared. For a line near 90 cm⁻¹ that pressure softens fast, they were −5.9 and −4.4.", "In our tests on 20 non-magnetic metals in r²SCAN, 1.5 times the k-points along each axis changed the highest line's Grüneisen parameter by 3% or less in 18, and by 10 and 14% in the other two.", "The k-points can move a metal's low modes far: in our tests a denser mesh raised one by half in one metal, and made a large imaginary one real in another.", "The values leave out spin–orbit coupling."], "caution": "Some of these results are doubtful; see the notes after them.", "values": {"highest_mode_slope_cm-1_per_GPa": 6.0, "highest_mode_gruneisen_parameter": 1.95, "least_gruneisen_parameter_of_modes_from_50_cm-1": -0.2, "modes": [{"frequency_cm-1": 72, "symmetry": "Au", "allowed_in": "infrared", "gruneisen_parameter": -0.1, "slope_cm-1_per_GPa": -0.1, "kinetic_energy_and_motion": "Te 58%, Sc 27%"}, {"frequency_cm-1": 73, "symmetry": "Bu", "allowed_in": "neither Raman nor infrared", "gruneisen_parameter": -0.2, "slope_cm-1_per_GPa": -0.2, "kinetic_energy_and_motion": "Sb 73%, Sc 27%"}, {"frequency_cm-1": 74, "symmetry": "Eg", "allowed_in": "Raman", "gruneisen_parameter": -0.1, "slope_cm-1_per_GPa": -0.2, "kinetic_energy_and_motion": "Sb 72%, Sc 28%"}, {"frequency_cm-1": 98, "symmetry": "Eu", "allowed_in": "infrared", "gruneisen_parameter": 0.6, "slope_cm-1_per_GPa": 0.9, "kinetic_energy_and_motion": "Sb 40%, Te 38%, Sc 22%"}, {"frequency_cm-1": 99, "symmetry": "Bg", "allowed_in": "Raman", "gruneisen_parameter": 0.7, "slope_cm-1_per_GPa": 0.9, "kinetic_energy_and_motion": "Sb 72%, Sc 28%"}, {"frequency_cm-1": 99, "symmetry": "Ag", "allowed_in": "Raman", "gruneisen_parameter": 0.6, "slope_cm-1_per_GPa": 0.8, "kinetic_energy_and_motion": "Sb 74%, Sc 26%"}, {"frequency_cm-1": 123, "symmetry": "Eu", "allowed_in": "infrared", "gruneisen_parameter": 1.7, "slope_cm-1_per_GPa": 2.9, "kinetic_energy_and_motion": "Sb 53%, Te 38%"}, {"frequency_cm-1": 128, "symmetry": "Ag", "allowed_in": "Raman", "gruneisen_parameter": 1.5, "slope_cm-1_per_GPa": 2.6, "kinetic_energy_and_motion": "Sb 89%"}, {"frequency_cm-1": 129, "symmetry": "Bg", "allowed_in": "Raman", "gruneisen_parameter": 1.5, "slope_cm-1_per_GPa": 2.6, "kinetic_energy_and_motion": "Sb 91%"}, {"frequency_cm-1": 189, "symmetry": "Eu", "allowed_in": "infrared", "gruneisen_parameter": 2.3, "slope_cm-1_per_GPa": 6.0, "kinetic_energy_and_motion": "Sc 82%; stretches Sc–Sb"}, {"frequency_cm-1": 192, "symmetry": "Ag", "allowed_in": "Raman", "gruneisen_parameter": 2.1, "slope_cm-1_per_GPa": 5.6, "kinetic_energy_and_motion": "Sc 86%; stretches Sc–Sb"}, {"frequency_cm-1": 198, "symmetry": "Bg", "allowed_in": "Raman", "gruneisen_parameter": 1.81, "slope_cm-1_per_GPa": 5.0, "kinetic_energy_and_motion": "Sc 81%, Sb 19%"}, {"frequency_cm-1": 204, "symmetry": "Au", "allowed_in": "infrared", "gruneisen_parameter": 2.51, "slope_cm-1_per_GPa": 7.1, "kinetic_energy_and_motion": "Sc 73%, Te 26%; stretches Sc–Te"}, {"frequency_cm-1": 210, "symmetry": "Eu", "allowed_in": "infrared", "gruneisen_parameter": 1.94, "slope_cm-1_per_GPa": 5.7, "kinetic_energy_and_motion": "Sc 87%; stretches Sc–Sb"}, {"frequency_cm-1": 214, "symmetry": "Bg", "allowed_in": "Raman", "gruneisen_parameter": 1.99, "slope_cm-1_per_GPa": 5.9, "kinetic_energy_and_motion": "Sc 82%, Sb 18%; stretches Sc–Sb"}, {"frequency_cm-1": 215, "symmetry": "Eg", "allowed_in": "Raman", "gruneisen_parameter": 2.14, "slope_cm-1_per_GPa": 6.4, "kinetic_energy_and_motion": "Sc 72%, Sb 28%; stretches Sc–Sb"}, {"frequency_cm-1": 215, "symmetry": "Ag", "allowed_in": "Raman", "gruneisen_parameter": 1.95, "slope_cm-1_per_GPa": 5.8, "kinetic_energy_and_motion": "Sc 77%, Sb 23%; stretches Sc–Sb"}, {"frequency_cm-1": 216, "symmetry": "Bu", "allowed_in": "neither Raman nor infrared", "gruneisen_parameter": 2.11, "slope_cm-1_per_GPa": 6.3, "kinetic_energy_and_motion": "Sc 73%, Sb 27%; stretches Sc–Sb"}, {"frequency_cm-1": 221, "symmetry": "Eu", "allowed_in": "infrared", "gruneisen_parameter": 1.95, "slope_cm-1_per_GPa": 6.0, "kinetic_energy_and_motion": "Sc 73%, Sb 26%; stretches Sc–Sb"}, {"frequency_cm-1": 221, "symmetry": "Au", "allowed_in": "infrared", "gruneisen_parameter": 1.95, "slope_cm-1_per_GPa": 6.0, "kinetic_energy_and_motion": "Sc 73%, Sb 27%; stretches Sc–Sb"}], "bulk_modulus_GPa": 72, "percent_change_of_axes_for_1_percent_of_volume": {"a": 0.33, "c": 0.33}}, "structure": {"cell": {"a": 9.265, "c": 5.855}, "sites": [["Sc", "2a", 0, 0, 0], ["Sc", "8h", 0.194, 0.3985, 0], ["Sb", "8h", 0.1018, 0.7014, 0], ["Te", "2b", 0, 0, 0.5]], "relaxed_in": "r²SCAN+rVV10", "starting_structure": "a guess, made by putting other elements into another crystal's structure, and relaxing or resizing it with learned potentials"}, "ground_state": {"method": "r²SCAN+rVV10", "program": "our DFT code", "energy_above_hull_meV_per_atom": 2, "magnetic_order": "none"}, "notes_on_the_results": {"notes": ["If it's really a metal, free electrons largely hide the infrared lines.", "A separate calculation of its harmonic spectrum, by frozen waves, found no imaginary mode at its own wavevectors.", "The remaining notes are on the crystal's structure and ground state.", "An estimate puts this formula's other structure higher. It rests on a stored DFT result in VASP's r²SCAN, shifted by a fit to the scale of our DFT code's r²SCAN+rVV10. Only the shift depends on a structure that a learned potential relaxed."]}, "run_times": {"this_property": ["Our DFT code, r²SCAN+rVV10 relaxation in a fixed cell, 5 runs (10 atoms, 360 k-points): from 7 s (2 steps) to 14 s (3 steps) on 16 vCPUs (AMD EPYC), summing to 56 s.", "Our DFT code, r²SCAN+rVV10 finite-difference Γ-point phonons with their ground state, 3 runs (10 atoms, 360 k-points): 6.3 to 8.6 min each on 16 vCPUs (AMD EPYC), summing to 22 min.", "Together these used 6.1 vCPU-hours."]}}